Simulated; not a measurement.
{"material": "HfO2 with Al on 6.25% of the cation sites and compensating vacancies on 1.56% of the O sites, as a (001) film at +1% biaxial strain", "series": ["Fluorite oxides with 2 Al on cation sites and 1 anion vacancy, in a cell of 32 formula units, as a (001) film at +1% strain: the host changes", "HfO2 with 2 Al on cation sites and 1 anion vacancy, in a cell of 32 formula units, as a (001) film: the strain changes", "HfO2 with 2 X on cation sites and 1 anion vacancy, in a cell of 32 formula units, as a (001) film at +1% strain: the element X changes"], "method": "Plane-wave PAW DFT in our DFT code, with static nuclei, in a neutral periodic cell of 32 formula units, Hf30Al2O63. Structures were searched with the learned potential PET-MAD, which also proposed the steps, and relaxed on r²SCAN+rVV10's forces at the k-point (¼, ¼, ¼). Values in r²SCAN, PBEsol and LDA are each relaxed again in that functional, on its own lattice, and HSE06's are single points on the r²SCAN+rVV10 structures. Energies, gaps and charges are taken on four k-points that include Γ, after a search for lower electronic states, which also tries spin in the main method, and in the others if the gap is narrow. A gap is between the last filled and the first empty level there, a defect's included. The smooth cutoff is centred at 570 eV, or 510 eV in HSE06. The film is a bulk cell with no surfaces, whose plane is held at this strain from the same composition's stress-free polar phase (positive is tensile). It can stretch and shear out of that plane. The polar phase's long axis is a, its polar and spacer layers alternate along b, and its polar axis is c. Space groups are those of the pure oxides. The starting state was tested for a plateau by relaxing its atoms further, towards 0.001 eV/Å, and then its cell if they moved, and any fall of over 0.5 meV per formula unit was kept. The reversed states and any minimum on a route weren't tested so. The cations are in one fixed quasi-random arrangement. Coordinations are Hoppe's effective ones, with their weighted bond lengths. The dopants' and vacancies' sites aren't searched again in the reversed state, so it can differ in energy. Uniform reversal is a climbing elastic band on which the rows of anions along c are held in step, as is the ions' net shift along a and b. The atoms are otherwise free. A barrier is its top over the starting state. That top wasn't tested for a second unstable direction, so a lower way may lie beside it. The polarisation is half the charge that a reversal moves along c, by Berry phases. Those phases, and the images' and the reversed state's energies, are at (¼, ¼, ¼). The steepest slope is the field along c at which the band's own path would run downhill throughout. Nothing is relaxed in a field, so it only estimates the intrinsic coercive field. Real films switch by nuclei and moving walls, at lower fields. The free path holds no atoms, and its barrier depends on the cell's size. It was searched with PET-MAD, on which its way between the saddles rests. The other methods have only the saddle that is highest in the main one.", "known_errors": ["The checks against measurements give mean differences, for r²SCAN+rVV10 unless another method is named. Our marks were set beforehand. A value's is in brackets, and changes between compositions or stresses have to be within 50% of their size, with 80% going the right way.", "The polarisation by the tetragonal route, against spontaneous ones inferred from Y-doped HfO2 films: 12% off on 3 values (mark 20%). This met our marks.", "That polarisation, against √3 times the remanent one of (111) HfO2 films with Ce, Y or Zr: 2.1 times as large on 5 values (mark 20%); the changes are 46% off; 2 of 2 go the right way. This missed our marks. A remanent value counts only the part of a film that is polar and switches.", "The steepest slope of a uniform reversal's energy against its polarisation, on the route where it's least, against the coercive fields along c of (111) HfO2 films with Ce, Y or Zr: 7.7 times as large on 5 values (mark 50%). This missed our marks. Films switch by nuclei and moving walls.", "Barriers have no measured values. Other dopants weren't checked, nor the effects of vacancies or strain.", "VASP's r²SCAN+rVV10 differs by 4% on 22 barriers (of 74 meV per formula unit on average).", "In undoped crystals, on 24 barriers (of 106 meV per formula unit on average), the differences from the RPA are 5% for r²SCAN+rVV10, 7% for r²SCAN, 5% for PBEsol, 9% for LDA and 12% for HSE06.", "The free path is searched twice, the second time harder, and the lower sound one is kept. ", "Our DFT code warns that the Berry phases' mesh is coarse, but 2×2×4 k-points changed 15 polarisations by 0.3% at most.", "Another quasi-random arrangement of the dopants changed 48 uniform barriers by 11% on average, and 37 meV per formula unit at most."], "starting_state": {"r²SCAN+rVV10": {"a_b_c_A": [5.275, 5.048, 5.006], "angles_deg": [90.4, 90.0, 90.0], "volume_per_cation_site_A3": 33.32, "by_element": {"Al": {"coordination": 4.9, "bond_A": 1.899, "bader_charge_e": 2.59}, "Hf": {"coordination": 6.5, "bond_A": 2.128, "bader_charge_e": 2.73}, "O": {"coordination": 3.3, "bond_A": 2.111, "bader_charge_e": -1.38}}, "mean_anion_shifts_from_fluorite_A": {"tetragonal_along_a": 0.367, "polar_along_c": 0.229, "antipolar_along_c": 0.25}, "mean_stress_in_the_plane_GPa": 4.2}, "gap_eV": {"r²SCAN+rVV10": 4.2, "HSE06": 5.34}}, "uniform_reversal": {"by the tetragonal structure": {"motion": "The threefold oxygens go back through their fluorite sites, and the same layers end polar.", "barrier_meV_per_formula_unit": {"r²SCAN+rVV10": 48.6, "r²SCAN": 38.6, "PBEsol": 42.3, "LDA": 54.8, "HSE06": 41.8}, "polarisation_uC_per_cm2": {"r²SCAN+rVV10": 40.5, "r²SCAN": 37.8, "PBEsol": 41.6, "LDA": 45.2}, "reversed_state's_energy_meV_per_formula_unit": {"r²SCAN+rVV10": 36.1, "r²SCAN": 33.7, "PBEsol": 32.3, "LDA": 35.5}, "no_field": "In r²SCAN+rVV10, r²SCAN, PBEsol and LDA the band takes another way, or is too irregular for one.", "r²SCAN+rVV10": {"tetragonal_minimum": "none, so the band may pass by other structures", "note": "A structure on the way lies below both polar states, so they're only metastable against it.", "anions'_mean_travel_against_the_cations_A": 0.449, "effective_charge_of_an_anion_over_that_travel_e": -1.91, "images": {"charge_switched_uC_per_cm2": [0.0, 13.0, 27.8, 38.6, 43.4, 43.2, 42.4, 39.5, 40.1, 41.2, 40.7, 43.5, 53.1, 65.8, 74.4, 80.9], "energy_meV_per_formula_unit": [0.0, 17.7, 21.9, -12.2, -5.7, 23.9, 37.2, 37.0, 27.3, 1.0, -16.6, -0.9, 33.7, 49.0, 42.7, 36.1], "largest_force_left_eV_per_A": 0.07}}, "top": {"r²SCAN+rVV10": {"a_b_c_A": [5.275, 5.048, 5.045], "angles_deg": [89.5, 86.9, 90.0], "volume_per_cation_site_A3": 33.53, "by_element": {"Al": {"coordination": 5.4, "bond_A": 1.935, "bader_charge_e": 2.6}, "Hf": {"coordination": 6.1, "bond_A": 2.105, "bader_charge_e": 2.73}, "O": {"coordination": 3.1, "bond_A": 2.094, "bader_charge_e": -1.38}}, "mean_anion_shifts_from_fluorite_A": {"tetragonal_along_a": 0.37, "polar_along_c": -0.134, "antipolar_along_c": -0.204}, "mean_stress_in_the_plane_GPa": 1.1}, "gap_eV": {"r²SCAN+rVV10": 4.21, "HSE06": 5.35}}}, "with the layers changing roles": {"motion": "The spacer layers turn polar as the polar ones turn into spacers. Halfway is the Pbcn structure, or the tetragonal one where the antipolar shift vanishes.", "no_band_to_a_reversed_state": "In r²SCAN+rVV10 the reversed state distorted past our own limits for counting it as that phase, or changed its variant. It ended 0.30 Å rms from the pure polar phase, with 5 atoms over 0.7 Å from its sites, and 34% of the way to the monoclinic phase."}, "across the cation planes": {"motion": "The threefold oxygens go on through a plane of cations, by the Pbcm structure. That moves charge the opposite way to the other two routes.", "barrier_meV_per_formula_unit": {"r²SCAN+rVV10": 168.8, "r²SCAN": 187.2, "PBEsol": 166.1, "LDA": 156.2, "HSE06": 199.2}, "polarisation_uC_per_cm2": {"r²SCAN+rVV10": 73.9, "r²SCAN": 75.7, "PBEsol": 73.0, "LDA": 71.4}, "steepest_slope_as_a_field_there_and_back_MV_per_cm": {"r²SCAN+rVV10": [19.9, 16.3], "r²SCAN": [20.9, 17.6], "PBEsol": [19.6, 16.5], "LDA": [20.2, 17.0]}, "reversed_state's_energy_meV_per_formula_unit": {"r²SCAN+rVV10": 13.4, "r²SCAN": 13.0, "PBEsol": 12.0, "LDA": 12.2}, "r²SCAN+rVV10": {"anions'_mean_travel_against_the_cations_A": 0.762, "effective_charge_of_an_anion_over_that_travel_e": -2.05, "images": {"charge_switched_uC_per_cm2": [0.0, 7.7, 18.4, 33.4, 52.8, 76.3, 95.9, 114.5, 129.3, 140.6, 147.8], "energy_meV_per_formula_unit": [0.0, 9.6, 47.5, 101.8, 146.5, 168.8, 150.6, 106.2, 57.2, 23.9, 13.4], "largest_force_left_eV_per_A": 0.04}}, "top": {"r²SCAN+rVV10": {"a_b_c_A": [5.275, 5.048, 4.879], "angles_deg": [89.8, 90.0, 90.0], "volume_per_cation_site_A3": 32.48, "by_element": {"Al": {"coordination": 5.2, "bond_A": 1.934, "bader_charge_e": 2.59}, "Hf": {"coordination": 6.4, "bond_A": 2.134, "bader_charge_e": 2.72}, "O": {"coordination": 3.1, "bond_A": 2.108, "bader_charge_e": -1.38}}, "mean_anion_shifts_from_fluorite_A": {"tetragonal_along_a": 0.364, "polar_along_c": 0.607, "antipolar_along_c": 0.606}, "mean_stress_in_the_plane_GPa": 6.8}, "gap_eV": {"r²SCAN+rVV10": 4.0, "HSE06": 5.11}}}}, "easiest_uniform_route": {"r²SCAN+rVV10": "by the tetragonal structure", "r²SCAN": "by the tetragonal structure", "PBEsol": "by the tetragonal structure", "LDA": "by the tetragonal structure", "HSE06": "by the tetragonal structure"}, "lowest_free_path_found": {"search": "PET-MAD relaxed 8 paths, towards 2 reversed states. The one that was kept, by its r²SCAN+rVV10 top, began as the route by the tetragonal structure, taken as a moving front. It has 4 high summits in PET-MAD, of which r²SCAN+rVV10 refined 1.", "barrier_meV_per_formula_unit": {"r²SCAN+rVV10": 40.7, "r²SCAN": 35.7, "PBEsol": 36.7, "LDA": 42.7, "HSE06": 37.0}, "PET-MAD": {"deepest_well_on_the_way_under_both_polar_states_meV_per_formula_unit": 36}, "r²SCAN+rVV10": {"barrier_eV_per_cell": 1.3, "barrier_over_the_lowest_uniform_one": 0.84, "rows_of_oxygen_at_the_top": {"under a fifth of the way": 0, "on their way": 1, "over four fifths of the way": 7}}, "top": {"r²SCAN+rVV10": {"a_b_c_A": [5.275, 5.048, 5.029], "angles_deg": [89.6, 88.4, 90.0], "volume_per_cation_site_A3": 33.47, "by_element": {"Al": {"coordination": 5.4, "bond_A": 1.937, "bader_charge_e": 2.6}, "Hf": {"coordination": 6.2, "bond_A": 2.113, "bader_charge_e": 2.73}, "O": {"coordination": 3.1, "bond_A": 2.101, "bader_charge_e": -1.38}}, "mean_anion_shifts_from_fluorite_A": {"tetragonal_along_a": 0.368, "polar_along_c": -0.169, "antipolar_along_c": -0.209}, "mean_stress_in_the_plane_GPa": 2.5}, "gap_eV": {"r²SCAN+rVV10": 4.23, "HSE06": 5.37}}}, "changes": {"from": "HfO2 with Al on 6.25% of the cation sites and compensating vacancies on 1.56% of the O sites, as a (001) film at 0% biaxial strain", "the barrier to uniform reversal by the tetragonal structure, in meV per formula unit": {"r²SCAN+rVV10": -10.9, "LDA": -6.0, "HSE06": -12.9, "methods_agree_on_the_sign": "yes among these, but there is no value in r²SCAN and PBEsol", "note": "The other case's record lists a doubt on this."}, "the barrier to uniform reversal across the cation planes, in meV per formula unit": {"r²SCAN+rVV10": 9.7, "r²SCAN": 12.7, "PBEsol": 8.5, "LDA": 4.7, "HSE06": 12.8, "methods_agree_on_the_sign": "yes"}, "the barrier on the lowest free path found, in meV per formula unit": {"r²SCAN+rVV10": 4.8, "r²SCAN": 9.7, "PBEsol": 6.3, "LDA": 2.9, "HSE06": 10.3, "methods_agree_on_the_sign": "yes", "note": "The two paths lead to different reversed states, by different routes, which the methods can rank differently."}, "the polarisation that reverses by the tetragonal structure, in μC/cm²": {"r²SCAN+rVV10": -4.5, "r²SCAN": -4.8, "PBEsol": -4.2, "LDA": -3.5, "methods_agree_on_the_sign": "yes"}, "the polarisation that reverses across the cation planes, in μC/cm²": {"r²SCAN+rVV10": 1.5, "r²SCAN": 1.7, "PBEsol": 1.6, "LDA": 0.8, "methods_agree_on_the_sign": "yes"}}, "r²SCAN+rVV10_structure_at_the_top_by_the_tetragonal_structure": {"cell_A": [[10.55, 0.0, 0.0], [0.0, 10.097, 0.0], [0.554, 0.092, 10.074]], "fractional_positions": {"Al": "0.9775 0.9820 0.0179; 0.2805 0.5053 0.2756", "Hf": "0.9942 0.9972 0.5200; 0.0121 0.2365 0.2655; 0.0181 0.2284 0.7831; 0.9817 0.4962 0.0166; 0.9868 0.4944 0.5089; 0.0088 0.7451 0.2706; 0.9983 0.7312 0.7701; 0.2695 0.0174 0.2831; 0.2675 0.0212 0.7673; 0.2446 0.2590 0.0260; 0.2295 0.2714 0.5090; 0.2625 0.5119 0.7807; 0.2432 0.7345 0.0506; 0.2311 0.7476 0.5206; 0.4794 0.9937 0.0184; 0.4887 0.9983 0.5244; 0.5179 0.2391 0.2793; 0.5157 0.2389 0.7810; 0.4857 0.5014 0.0285; 0.4799 0.4984 0.5225; 0.5130 0.7413 0.2800; 0.5111 0.7359 0.7793; 0.7713 0.0071 0.2747; 0.7692 0.0072 0.7785; 0.7384 0.2474 0.0181; 0.7365 0.2464 0.5211; 0.7611 0.5074 0.2765; 0.7605 0.5048 0.7732; 0.7369 0.7497 0.0225; 0.7352 0.7466 0.5239", "O": "0.1708 0.1396 0.1687; 0.1080 0.1303 0.4082; 0.1584 0.1324 0.6542; 0.1071 0.0785 0.9066; 0.0727 0.3510 0.1039; 0.1627 0.3955 0.3691; 0.0672 0.3520 0.6153; 0.1666 0.3507 0.8630; 0.1602 0.6157 0.1851; 0.0827 0.6508 0.4262; 0.1461 0.6181 0.6605; 0.1106 0.6325 0.9104; 0.0788 0.8503 0.0923; 0.1614 0.8745 0.3740; 0.0833 0.8665 0.6414; 0.4128 0.1305 0.1507; 0.3619 0.1435 0.4061; 0.4069 0.1262 0.6592; 0.3602 0.1382 0.9018; 0.3199 0.4075 0.1210; 0.4134 0.3964 0.3598; 0.3208 0.4004 0.6180; 0.4170 0.3939 0.8689; 0.3988 0.6373 0.1559; 0.3452 0.6296 0.4007; 0.3953 0.6341 0.6555; 0.3573 0.6341 0.9092; 0.3231 0.8974 0.1230; 0.4201 0.8962 0.3658; 0.3227 0.8993 0.6118; 0.3944 0.8861 0.8673; 0.6635 0.1213 0.1564; 0.6121 0.1083 0.4023; 0.6544 0.1125 0.6540; 0.6100 0.1057 0.9041; 0.5740 0.3501 0.1121; 0.6654 0.3522 0.3649; 0.5682 0.3466 0.6118; 0.6685 0.3472 0.8596; 0.6475 0.6139 0.1518; 0.6026 0.6112 0.4033; 0.6431 0.6121 0.6534; 0.6072 0.6076 0.9016; 0.5742 0.8511 0.1122; 0.6707 0.8502 0.3622; 0.5731 0.8484 0.6156; 0.6637 0.8507 0.8623; 0.9243 0.1074 0.1480; 0.8610 0.1377 0.3983; 0.9060 0.1266 0.6528; 0.8616 0.1336 0.9023; 0.8254 0.3908 0.1150; 0.9150 0.3933 0.3573; 0.8191 0.3972 0.6089; 0.9174 0.3919 0.8610; 0.9014 0.6276 0.1511; 0.8493 0.6341 0.3985; 0.8928 0.6293 0.6488; 0.8541 0.6299 0.9010; 0.8304 0.8885 0.1159; 0.9182 0.8952 0.3689; 0.8302 0.8894 0.6185; 0.9218 0.8880 0.8728"}}, "run_times": ["tighter r²SCAN+rVV10 relaxations of the phases in our DFT code, 6 runs (95 atoms): 62 to 130 s each on 8 vCPUs (AMD EPYC, AMD EPYC 9755, Intel Xeon).", "one route's r²SCAN+rVV10 relaxations and elastic bands in our DFT code, with starts and steps from PET-MAD, 3 runs (95 atoms): 336 to 1,868 s each on 8 vCPUs (AMD EPYC, Intel Xeon).", "a search for paths with PET-MAD, and its r²SCAN+rVV10 saddles in our DFT code, 2 runs (95 atoms): 966 to 1,472 s each on 16 vCPUs (AMD EPYC, Intel Xeon).", "r²SCAN+rVV10 single points in our DFT code, with a search for lower electronic states and Bader charges (95 atoms): 1,388 s on 8 vCPUs (AMD EPYC).", "the phases, bands and saddle relaxed again in r²SCAN, in our DFT code, with steps from PET-MAD (95 atoms): 1,642 s on 8 vCPUs (AMD EPYC).", "tighter r²SCAN relaxations of the phases in our DFT code (95 atoms): 954 s on 8 vCPUs (Intel Xeon).", "r²SCAN single points in our DFT code, with a search for lower electronic states (95 atoms): 1,201 s on 8 vCPUs (AMD EPYC 9755).", "the phases, bands and saddle relaxed again in PBEsol, in our DFT code, with steps from PET-MAD (95 atoms): 3,800 s on 8 vCPUs (Intel Xeon).", "tighter PBEsol relaxations of the phases in our DFT code (95 atoms): 224 s on 8 vCPUs (AMD EPYC).", "PBEsol single points in our DFT code, with a search for lower electronic states (95 atoms): 181 s on 8 vCPUs (AMD EPYC).", "the phases, bands and saddle relaxed again in LDA, in our DFT code, with steps from PET-MAD (95 atoms): 2,485 s on 8 vCPUs (AMD EPYC).", "tighter LDA relaxations of the phases in our DFT code (95 atoms): 195 s on 8 vCPUs (AMD EPYC).", "LDA single points in our DFT code, with a search for lower electronic states (95 atoms): 262 s on 8 vCPUs (Intel Xeon).", "HSE06 single points in our DFT code, with a search for lower electronic states (95 atoms): 2,471 s on 16 vCPUs (AMD EPYC).", "r²SCAN+rVV10 single points in our DFT code, with a search for lower electronic states and Berry phases (95 atoms): 1,341 s on 8 vCPUs (AMD EPYC).", "r²SCAN single points in our DFT code, with a search for lower electronic states and Berry phases (95 atoms): 1,490 s on 8 vCPUs (AMD EPYC).", "PBEsol single points in our DFT code, with a search for lower electronic states and Berry phases (95 atoms): 575 s on 8 vCPUs (AMD EPYC).", "LDA single points in our DFT code, with a search for lower electronic states and Berry phases (95 atoms): 906 s on 8 vCPUs (Intel Xeon).", "HSE06 single points in our DFT code, with a search for lower electronic states (95 atoms): 14 s on one H100."]}